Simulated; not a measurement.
{"formula": "AgTi3Se6", "space_group": "R-3", "property": "orbital make-up of the electronic states", "method": {"name": "r²SCAN, with Löwdin's projections of the states", "program": "our DFT code", "known_error": "In our tests on 61 crystals, our DFT code and VASP agreed within 0.05 eV on a centre and 1 point on a share nine times in ten, but another choice of orbitals often changes a share by 10 to 60% of itself, and typically moves a centre by 0.1 eV, or by 0.3 for an early metal's d and 0.7 for a metal's p."}, "notes": ["Our DFT code projects the states on free atoms' orbitals, made orthogonal by Löwdin's method, and our own script averages over energy, so counts and shares are approximate.", "A shell's centre is the mean energy of the middle 80% of its filled states, over all its element's atoms, and its marks are the means around their 10% and 90% points. Its count includes its share of the bonds, so a formally empty shell has one too.", "Energies are from the Fermi level, and states are counted down to −12 eV, or −17 for Ti 3d and Se 4p. A shell may have gaps between its marks, so its centre is a mean and needn't be a level. Weight in a distant band can pull a mark far out, and the centre too.", "Densities of states are of both spins, and are converged to about 5%, except beside narrow peaks and in dips. Those at the Fermi level are averaged over about 0.1 eV, so beside a steep edge they take in its tail.", "The rest of the states lies in shells that aren't named, such as most elements' outer s, or in no orbital, as between the atoms. Most metals' empty p shells aren't projected on, so their neighbours' counts and shares take in part of that weight.", "These states are calculated without spin–orbit coupling, which would split Se 4p."], "caution": "The crystal's structure or ground state is in some doubt; see the notes after the results.", "structure": {"cell": {"a": 6.228, "c": 19.935}, "sites": [["Ag", "3a", 0, 0, 0], ["Ti", "3b", 0, 0, 0.5], ["Ti", "6c", 0, 0, 0.1654], ["Se", "18f", 0.001, 0.3406, 0.9095]], "relaxed_in": "r²SCAN", "starting_structure": "a calculated one from the Open Quantum Materials Database"}, "values": {"filled_shells": {"Ag 4d": {"electrons_per_atom": 9.8, "centre_eV": -4.41, "lower_mark_eV": -5.5, "upper_mark_eV": -2.6}, "Ti 3d": {"electrons_per_atom": 2.7, "centre_eV": -3.12, "lower_mark_eV": null, "upper_mark_eV": -0.7}, "Se 4p": {"electrons_per_atom": 4.6, "centre_eV": -3.48, "lower_mark_eV": -5.4, "upper_mark_eV": -1.6}}, "states_at_the_fermi_level_per_eV_per_atom": 0.45, "mean_states_per_eV_per_atom_in_ranges_from_the_fermi_level": {"−1.5 to 0 eV": 0.26, "−0.3 to 0 eV": 0.31, "0 to 0.3 eV": 0.73, "0 to 1.5 eV": 1.13}, "shares_at_the_fermi_level_percent": {"Ti 3d": 80, "Se 4p": 14, "Ag 4d": 1, "the rest": 5}, "states_at_the_fermi_level_per_eV_per_atom_of_its_element": {"Ag 4d": 0.052, "Ti 3d": 1.21, "Se 4p": 0.1}}, "ground_state": {"method": "r²SCAN", "program": "our DFT code", "energy_above_hull_meV_per_atom": 21, "magnetic_order": "none", "kind_of_order_is_decided_in_this_method": false}, "notes_on_the_results": {"notes": ["Part of Ti 3d lies far down, among the s bands, which pull its lower mark down to −7.3 eV, so that isn't given as a value.", "Within 1.5 eV of the Fermi level the density of states, per eV and atom and averaged over about 0.1 eV, is highest (2.18) at +1.05 eV. It stays above half of that from +0.83 to +1.43 eV. Within 1.5 eV of the Fermi level it is lowest (0.061) at −0.50 eV.", "The remaining notes are on the crystal's structure and ground state.", "The magnetic order is undecided, since the lowest states are too close to rank with confidence."]}, "run_times": {"this_property": ["Our DFT code, r²SCAN single point with density of states (10 atoms, 7×7×7 k-mesh, 13×13×13 k-mesh for the density of states): 28 s on 16 vCPUs (AMD EPYC)."]}}